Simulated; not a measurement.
{"formula": "Rb3Bi2Br9", "space_group": "P2_1/c", "property": "Bader charges", "method": {"name": "r²SCAN+rVV10, with Bader's analysis of the density", "program": "our DFT code", "known_error": "In our tests on over 100 crystals, our DFT code's and VASP's mean charges of an element differed by 0.01 e in the median, and by about 0.3 e at most, in perchlorates, where our DFT code's match a calculation with all the electrons."}, "notes": ["Sites are numbered by element in the order of the structure's list, and are given only where an element's atoms differ by 0.05 e or more.", "A Bader charge is not an oxidation state: in a salt it's usually smaller, and in an alloy it also counts how the atoms share the space.", "Our own script averages the atoms' charges, and gives any maximum of the density on a bond between two like atoms of a non-metal or metalloid to those atoms.", "The values leave out spin–orbit coupling.", "The remaining notes are on the crystal's structure and ground state.", "Without spin–orbit coupling, the gap in r²SCAN+rVV10 of a compound of Pb, Bi or Po can be far wider than the real one, as it is in PbTe and Bi₂Te₃.", "With spin–orbit coupling a gap in r²SCAN+rVV10 is usually too narrow, so it needn't be nearer the real one than the gap without."], "caution": "The crystal's structure or ground state is in some doubt; see the notes after the results.", "structure": {"cell": {"a": 18.994, "b": 8.114, "c": 13.263, "beta": 91.36}, "sites": [["Rb", "4e", 0.0642, 0.0903, 0.31], ["Rb", "4e", 0.2607, 0.564, 0.4886], ["Rb", "4e", 0.4204, 0.078, 0.6537], ["Bi", "4e", 0.1583, 0.5142, 0.1565], ["Bi", "4e", 0.34, 0.0036, 0.323], ["Br", "4e", 0.0512, 0.1829, 0.5821], ["Br", "4e", 0.0928, 0.6915, 0.6172], ["Br", "4e", 0.1052, -0.0016, 0.8474], ["Br", "4e", 0.2112, 0.5281, 0.9465], ["Br", "4e", 0.2475, 0.2065, 0.185], ["Br", "4e", 0.2898, 0.6903, 0.2237], ["Br", "4e", 0.3899, 0.2146, 0.9149], ["Br", "4e", 0.4166, 0.6958, 0.9535], ["Br", "4e", 0.4415, 0.0031, 0.1794]], "relaxed_in": "r²SCAN+rVV10", "starting_structure": "a calculated one from the Materials Project"}, "values": {"mean_charges_e": {"Rb": 0.86, "Bi": 1.49, "Br": -0.62}, "charges_of_unlike_sites_e": {"Br1": -0.59, "Br2": -0.59, "Br3": -0.6, "Br4": -0.66, "Br5": -0.67, "Br6": -0.66, "Br7": -0.6, "Br8": -0.6, "Br9": -0.59}, "mean_basin_volumes_Å3": {"Rb": 29.1, "Bi": 22.1, "Br": 41.6}}, "ground_state": {"method": "r²SCAN+rVV10", "program": "our DFT code", "energy_above_hull_meV_per_atom": 0, "magnetic_order": "none"}, "notes_on_the_results": {"notes": ["The remaining notes are on the crystal's structure and ground state.", "Learned potentials relaxed some other structures of this formula and put them higher, and DFT didn't calculate them, so one may still be lower.", "The ground state's band edges weren't searched for again with spin–orbit coupling, so its gap with that may be too wide."]}, "run_times": {"this_property": ["Our DFT code, r²SCAN+rVV10 single point with Bader charges (56 atoms, 24 k-points): 63 s on 16 vCPUs (AMD EPYC)."]}}